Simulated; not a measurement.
{"formula": "IrSb", "space_group": "P6_3/mmc", "property": "surface energy and work function", "of": {"face": "(1 0 -1 1)", "terminations": ["Sb, with Ir at 0.25 Å beneath it as cut", "Ir, with Sb at 1.23 Å beneath it as cut"]}, "method": {"name": "r²SCAN on a slab", "program": "dft", "known_error": "In our r²SCAN tests, work functions were 0.2 eV too low on average and up to 0.7 (37 faces of 16 crystals), and five elements' mean surface energies within 21% of measurement; compounds' are untested."}, "notes": ["The surface stress is rough: in our test on one face of a metal, it went from 0.8 to 1.9 N/m with the mesh and the thickness.", "The cut breaks 18.9 Ir–Sb (2.71 Å) and 3.8 Ir–Ir (2.78 Å) bonds per nm², for the two new faces together.", "The slab's two sides differ, so its energy and stress are their means, and any pair of numbers is in the order of the terminations.", "The slab is bare and stoichiometric. A learned potential (PET-OMat) chose its cut and starting positions, from which r²SCAN relaxed it, with its middle held. A reconstruction may have been missed, and no other thickness was tried.", "The values leave out spin–orbit coupling."], "structure": {"cell": {"a": 4.029, "c": 5.561}, "sites": [["Ir", "2a", 0, 0, 0], ["Sb", "2c", "1/3", "2/3", 0.25]], "relaxed_in": "r²SCAN", "starting_structure": "a calculated one from the Materials Project", "slab": {"atoms": 20, "thickness_A": 14.8, "surface_cell": {"a": 4.03, "b": 6.87, "gamma": 72.9}}}, "values": {"mean_surface_energy_J_per_m2": 1.31, "work_function_eV": [4.69, 4.87], "mean_tensile_surface_stress_averaged_over_directions_N_per_m": 1.2, "outer_atoms_move_out_from_slab_middle_A": [{"Sb": 0.11}, {"Ir": -0.32}]}, "ground_state": {"method": "r²SCAN", "program": "dft", "energy_above_hull_meV_per_atom": 95, "magnetic_order": "none"}, "notes_on_the_results": {"notes": ["Another cut of this face gives 1.06 J/m²."]}, "run_times": {"this_property": ["The learned potential PET-OMat, first guess at the structure, which DFT may not use (4 atoms): 7 s on 4 vCPUs (Intel Xeon).", "The learned potential PET-OMat, screening and relaxations of candidate slabs, 3 runs (at most 112 atoms): from 41 s (1 face) to 1.9 min (13 faces) on 16 vCPUs, summing to 3.4 min.", "r²SCAN relaxation in a fixed cell, 4 runs (cell with vacuum): from 9 s (12 atoms, 81 k-points, 4 steps) to 3.5 min (40 atoms, 30 k-points, 17 steps) on 16 vCPUs (AMD EPYC), summing to 4.7 min.", "r²SCAN single point, 4 runs: from 19 s (16 atoms, 140 k-points, cell with vacuum) to 92 s (40 atoms, 56 k-points, cell with vacuum) on 16 vCPUs (AMD EPYC), summing to 3.2 min.", "r²SCAN single point, 3 runs: from 12 s (4 atoms, 2,352 k-points) to 58 s (4 atoms, 2,464 k-points) on 4 vCPUs (AMD EPYC), summing to 96 s.", "r²SCAN single point (4 atoms, 2,660 k-points): 52 s on 4 vCPUs (AMD EPYC).", "r²SCAN single point, 2 runs: 15 s (8 atoms, 1,344 k-points) and 99 s (24 atoms, 112 k-points, cell with vacuum) on 16 vCPUs (AMD EPYC).", "r²SCAN relaxation in a fixed cell (24 atoms, 54 k-points, cell with vacuum, 6 steps): 3.5 min on 4 vCPUs (AMD EPYC).", "Together these used 3.9 vCPU-hours.", "These runs were for 5 cuts of its faces together."]}}